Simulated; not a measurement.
{"formula": "RuOsSb4", "space_group": "P2/m", "property": "Mössbauer parameters", "of": {"nucleus": "121Sb"}, "method": {"name": "r²SCAN", "program": "dft", "known_error": "In our tests its isomer shifts missed 16 measured ones by 0.5 mm/s on average, and its quadrupole couplings missed 83 measured ones of various elements, three of them Sb's, by 10% in the median."}, "notes": ["The parameters are for atoms at rest. Velocities are for the γ ray of 37.13 keV. The coupling is eQVzz, for the ground level's tabulated quadrupole moment Q of −543 mb (Stone, IAEA, INDC(NDS)-0833, 2021). A site's number counts its element's sites in the structure's order.", "The isomer shift is against InSb, from the density at the nucleus by a straight line that is fitted to the measured shifts of 16 sites. In our tests that line put InSb itself at +0.47 mm/s, and not at zero. How well it ranks similar crystals hasn't been tested.", "Spin–orbit coupling is left out, which can move the gradients at and beside Os and Sb. In our tests it moved some heavy elements' by next to nothing, and Bi's in Bi₂Se₃ by over half."], "caution": "The crystal's structure or ground state is in some doubt; see the notes after the results.", "structure": {"cell": {"a": 5.972, "b": 3.229, "c": 6.719, "beta": 90.07}, "sites": [["Ru", "1a", 0, 0, 0], ["Os", "1h", 0.5, 0.5, 0.5], ["Sb", "2m", 0.1819, 0, 0.6416], ["Sb", "2n", 0.3174, 0.5, 0.1408]], "relaxed_in": "r²SCAN", "starting_structure": "a calculated one from the Open Quantum Materials Database"}, "values": {"sites": {"Sb1": {"isomer_shift_mm_per_s": 0.19, "quadrupole_coupling_mm_per_s": 10.3, "Vzz_1e21_V_per_m2": -23.5, "asymmetry": 0.62, "Vzz_axis": "at 14° to its shortest bond (to Ru)"}, "Sb2": {"isomer_shift_mm_per_s": 0.2, "quadrupole_coupling_mm_per_s": 10.89, "Vzz_1e21_V_per_m2": -24.8, "asymmetry": 0.7, "Vzz_axis": "at 12° to its shortest bond (to Os)"}}, "mean_isomer_shift_mm_per_s": 0.19}, "ground_state": {"method": "r²SCAN", "program": "dft", "energy_above_hull_meV_per_atom": 0, "magnetic_order": "none"}, "notes_on_the_results": {"notes": ["By Löwdin's projections, Sb1's valence shell holds 1.64 s and 3.24 p electrons, of which the p orbital along the axis of Vzz holds 1.22 electrons, and the two across it 1.01 each on average; Sb2's valence shell holds 1.63 s and 3.25 p electrons, of which the p orbital along the axis of Vzz holds 1.22 electrons, and the two across it 1.01 each on average. These counts move charge from anions to cations, so they compare only between sites with like neighbours, and to about 0.03 electron. In our tests such counts followed large changes of a gradient, but not always those of about 10%. In a few test crystals an s electron was worth about −19 mm/s of shift, and a p electron +1.", "The remaining notes are on the crystal's structure and ground state.", "In r²SCAN, a gap as narrow as this crystal's is often half the real one, or less."]}, "run_times": {"this_property": ["r²SCAN single point with electric field gradients (6 atoms, 300 k-points): 21 s on 4 vCPUs (Intel Xeon).", "r²SCAN single point (6 atoms, 300 k-points): 31 s on 4 vCPUs (Intel Xeon).", "Together these used 3.5 vCPU-minutes."]}}